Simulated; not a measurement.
{"formula": "Y4SnGeN2", "space_group": "P-6m2", "property": "vacancy", "of": {"defect": "N vacancy", "charge": 0}, "method": {"name": "r²SCAN supercell, relaxed in a fixed cell", "program": "dft", "known_error": "In 25 pure metals the vacancy's energy was 0.3 eV from the measured one on average and up to 1.1 eV off; no alloy or metallic compound was checked, and of magnetic compounds only two oxides, whose O vacancies were 0.3 and 0.9 eV too high."}, "notes": ["The values leave out spin–orbit coupling."], "structure": {"cell": {"a": 3.543, "c": 14.726}, "sites": [["Y", "2g", 0, 0, 0.3501], ["Y", "2h", "1/3", "2/3", 0.1698], ["Sn", "1a", 0, 0, 0], ["Ge", "1d", "1/3", "2/3", 0.5], ["N", "2i", "2/3", "1/3", 0.2582]], "relaxed_in": "r²SCAN", "starting_structure": "a calculated one from the Open Quantum Materials Database"}, "values": {"formation_energy_with_its_atom_put_in_its_element_eV": null, "element_as": null, "change_of_net_moment_muB": null}, "ground_state": {"method": "r²SCAN", "program": "dft", "energy_above_hull_meV_per_atom": 144, "magnetic_order": "none"}, "notes_on_the_results": {"notes": ["Its energy isn't settled. The crystal itself has a lower form, into which the defect lets it relax. With the atom put back, the supercell of 56 atoms relaxes to 4 meV per atom under the crystal, or 0.22 eV in all. There Ge has moved furthest, by 0.41 Å, and to within 0.1 Å the space group is P-6. In a metal, so small a gain may come from the sampling of k-points. In a supercell of 56 atoms that repeats every 9.4 Å, the calculation gave 4.59 eV for the vacancy, against N₂ molecules. The vacancy is set against the supercell relaxed without it, which lies 0.22 eV under the undistorted crystal. A lone vacancy's energy in this crystal may be very different, so nothing here counts as a value. A learned potential (PET-OMat) finds the crystal itself ready to distort, as DFT does, so DFT started from the undistorted crystal. Other minima weren't looked for, and one may be lower."]}, "run_times": {"this_property": ["The learned potential PET-OMat, relaxations of a supercell with a vacancy (55 atoms, 1 defect position): 38 s on 16 vCPUs (AMD EPYC).", "r²SCAN relaxation in a fixed cell, 2 runs (18 k-points): 50 s (55 atoms, 10 steps) and 60 s (56 atoms, 6 steps) on 16 vCPUs.", "r²SCAN single point, 2 runs (8 atoms): 10 s (126 k-points) and 42 s (1,008 k-points) on 4 vCPUs (Intel Xeon).", "r²SCAN single point, 2 runs (144 k-points): 85 s (56 atoms) and 2.2 min (55 atoms) on 16 vCPUs.", "Together these used 1.7 vCPU-hours.", "Its runs, timed or not, include those on the perfect crystal, but not any shared ones behind its element's energy."]}}